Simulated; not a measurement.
{"formula": "NiIrO4", "space_group": "Cmmm", "property": "surface energy and work function", "of": {"face": "(1 1 0)", "terminations": ["Ni, with O at 0.89 Å beneath it as cut", "O, with O at 0.48 Å and Ir at 1.33 Å beneath it as cut"]}, "method": {"name": "r²SCAN on a slab", "program": "dft", "known_error": "In our r²SCAN tests on four faces of Fe and Ni, work functions were 0.25 to 1.0 eV too low, and Fe's mean surface energy matched measurement; other magnets' are untested."}, "notes": ["The slab was started in the crystal's magnetic order, and no other was tried at the face.", "The surface stress is rough: in our test on one face of a metal, it went from 0.8 to 1.9 N/m with the mesh and the thickness.", "The moments are sizes, for each element's outermost atoms, however deep those lie. Each is within a sphere whose radius is about 0.4 of its atom's shortest bond, so a change in that bond at the face changes the value by that alone.", "The cut breaks 21.9 Ni–O (1.97 Å) bonds per nm², for the two new faces together.", "The slab's two sides differ, so its energy and stress are their means, and any pair of numbers is in the order of the terminations.", "The slab's atoms weren't shaken in DFT, so any distortion that orders the orbitals at the face may have been missed. In our tests with a U on six faces whose ions have a choice of orbitals, shaking lowered two surface energies, by 12 and 23%.", "The slab is bare and stoichiometric. A learned potential (PET-OMat) chose its cut and starting positions, from which r²SCAN relaxed it, with its middle held. A reconstruction may have been missed, and no other thickness was tried.", "The values leave out spin–orbit coupling.", "The remaining notes are on the crystal's structure and ground state.", "Without a U, r²SCAN can turn an insulating oxide or halide with moments into a metal.", "r²SCAN can give a metal moments that are too large, or that the real one lacks, and can choose the wrong order."], "caution": "Some of these results are doubtful; see the notes after them.", "structure": {"cell": {"a": 6.186, "b": 6.419, "c": 3.067}, "sites": [["Ni", "2a", 0, 0, 0], ["Ir", "2c", 0.5, 0, 0.5], ["O", "4h", 0.2004, 0, 0.5], ["O", "4i", 0, 0.3074, 0]], "relaxed_in": "r²SCAN", "starting_structure": "a calculated one, made by putting other elements into a structure from the Materials Project or the Crystallography Open Database and relaxing it with the learned potential PET-OMat", "slab": {"atoms": 36, "thickness_A": 13.4, "surface_cell": {"a": 3.07, "b": 8.91, "gamma": 90.0}}}, "values": {"mean_surface_energy_J_per_m2": 1.84, "work_function_eV": [4.0, 7.45], "mean_tensile_surface_stress_averaged_over_directions_N_per_m": -1.2, "outer_atoms_move_out_from_slab_middle_A": [{"Ni": -0.32}, {"O": -0.02}], "moment_within_spheres_of_topmost_atoms_μB": [{"Ni": 1.4}, {"Ni": 1.44}], "their_moment_within_spheres_in_the_crystal_μB": [{"Ni": 1.47}, {"Ni": 1.47}]}, "ground_state": {"method": "r²SCAN", "program": "dft", "energy_above_hull_meV_per_atom": 3, "magnetic_order": "antiferromagnetic"}, "notes_on_the_results": {"notes": ["In r²SCAN+U (U = 2.4 eV on Ni) the crystal is a metal. Here it's relaxed and cut without the U, which our slabs keep only for closed shells, or for magnets with a clear gap. The slab's d or f electrons may still have settled in other orbitals than the crystal's, which isn't checked directly.", "Another cut of this face gives 1.53 J/m².", "The remaining notes are on the crystal's structure and ground state.", "Spin–orbit coupling takes the ground state's density of states at the Fermi level from 0.26 to 0.14 per eV per atom."]}, "run_times": {"this_property": ["The learned potential PET-OMat, first guess at the structure, which DFT may not use (12 atoms): 8 s on 4 vCPUs (Intel Xeon).", "The learned potential PET-OMat, screening and relaxations of candidate slabs, 3 runs (at most 96 atoms): from 72 s (1 face) to 7.2 min (13 faces) on 16 vCPUs (AMD EPYC), summing to 12 min.", "r²SCAN relaxation in a fixed cell (24 atoms, 72 k-points, spin-polarised, cell with vacuum, 4 steps): 89 s on 4 vCPUs (AMD EPYC 9R45).", "r²SCAN single point, 2 runs (spin-polarised): 66 s (12 atoms, 1,782 k-points) and 3.0 min (24 atoms, 162 k-points, cell with vacuum) on 4 vCPUs (Intel Xeon 6975P-C).", "r²SCAN single point (12 atoms, 1,782 k-points, spin-polarised): 3 s on one H100 GPU.", "r²SCAN relaxation in a fixed cell, 3 runs (spin-polarised, cell with vacuum): from 51 s (24 atoms, 72 k-points, 5 steps) to 5.4 min (72 atoms, 36 k-points, 6 steps) on 16 vCPUs (AMD EPYC), summing to 11 min.", "r²SCAN single point, 5 runs (spin-polarised): from 38 s (12 atoms, 1,890 k-points) to 5.7 min (72 atoms, 81 k-points, cell with vacuum) on 16 vCPUs, summing to 11 min.", "Together these used 9.5 vCPU-hours and 3 s of an H100.", "These runs were for 4 cuts of its faces together."]}}